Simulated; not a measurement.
{"formula": "Co2GaGe2", "space_group": "P-3m1", "property": "electric field gradients and quadrupole couplings", "method": {"name": "r²SCAN", "program": "dft", "known_error": "In our tests on 74 crystals, 83 quadrupole couplings of various elements lay typically 10% from the measured ones, and within 25% four times in five, though small ones can be far off."}, "notes": ["The gradients are for atoms at rest. Vzz is the tensor's principal value of largest size. A coupling is the size of eQVzz/h, for the isotope's tabulated quadrupole moment Q (Stone, IAEA, INDC(NDS)-0833, 2021).", "The remaining notes are on the crystal's structure and ground state.", "r²SCAN puts the magnetic metals Cr, Fe and Co too low in energy beside many of their compounds, so one that has been made can seem unstable, most of all where that element is among its competing phases."], "caution": "Some of these results are doubtful; see the notes after them.", "values": {"sites": {"Co": {"Vzz_1e21_V_per_m2": 0.02}, "Ga": {"Vzz_1e21_V_per_m2": 12.0, "asymmetry": 0.0, "Vzz_axis": "along c", "isotope": "69Ga", "quadrupole_coupling_size_MHz": 49.6, "highest_NQR_line_MHz": 24.8}, "Ge": {"Vzz_1e21_V_per_m2": -12.9, "asymmetry": 0.0, "isotope": "73Ge", "quadrupole_coupling_size_MHz": 61.0, "highest_NQR_line_MHz": 10.2}}}, "structure": {"cell": {"a": 4.053, "c": 4.718}, "sites": [["Co", "2d", "1/3", "2/3", 0.1523], ["Ga", "1a", 0, 0, 0], ["Ge", "2d", "1/3", "2/3", 0.6518]], "relaxed_in": "r²SCAN", "starting_structure": "a calculated one from the Alexandria database"}, "ground_state": {"method": "r²SCAN", "program": "dft", "energy_above_hull_meV_per_atom": 50, "magnetic_order": "none"}, "notes_on_the_results": {"notes": ["By Löwdin's projections, Ga's p orbital along the axis of Vzz holds 0.60 electrons, and the two across it 0.83 each on average. These counts move charge from anions to cations, so they compare only between sites with like neighbours, and to about 0.03 electron. In our tests such counts followed large changes of a gradient, but not always those of about 10%.", "At Co and Ge, a coarser mesh of k-points may change the gradient by up to a quarter, or by 0.04 × 10²¹ V/m² where it is small.", "At Co the asymmetry comes out as 0.00, and 59Co's coupling and highest NQR line as 0.19 and 0.041 MHz. Only Vzz is given as a value, and it shows only that the gradient is near zero, since in a metal so small a one may be mostly the k-mesh's noise."]}, "run_times": {"this_property": ["r²SCAN single point with electric field gradients (5 atoms, 6,174 k-points): 9 s on 16 vCPUs (AMD EPYC).", "r²SCAN single point with electric field gradients (5 atoms, 3,402 k-points): 18 s on 4 vCPUs (AMD EPYC).", "r²SCAN single point (5 atoms, 1,617 k-points): 8 s on 4 vCPUs (AMD EPYC).", "Together these used 4.1 vCPU-minutes."]}}